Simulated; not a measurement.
{"formula": "BaLaAuSe2S", "space_group": "Cmcm", "property": "Bader charges", "method": {"name": "r²SCAN+rVV10, with Bader's analysis of the density", "program": "our DFT code", "known_error": "In our tests on over 100 crystals, our DFT code's and VASP's mean charges of an element differed by 0.01 e in the median, and by about 0.3 e at most, in perchlorates, where our DFT code's match a calculation with all the electrons."}, "notes": ["A Bader charge is not an oxidation state: in a salt it's usually smaller, and in an alloy it also counts how the atoms share the space.", "Our own script averages the atoms' charges, and gives any maximum of the density on a bond between two like atoms of a non-metal or metalloid to those atoms.", "The values leave out spin–orbit coupling.", "The remaining notes are on the crystal's structure and ground state.", "The gap in r²SCAN+rVV10 is typically 20 to 30% too narrow, by our tests."], "values": {"mean_charges_e": {"Ba": 1.47, "La": 1.84, "Au": -0.16, "Se": -1.05, "S": -1.04}, "mean_basin_volumes_Å3": {"Ba": 26.6, "La": 20.8, "Au": 23.8, "Se": 32.7, "S": 25.6}}, "structure": {"cell": {"a": 4.298, "b": 13.997, "c": 10.786}, "sites": [["Ba", "4c", 0, 0.2602, 0.25], ["La", "4a", 0, 0, 0], ["Au", "4c", 0, 0.53, 0.25], ["Se", "8f", 0, 0.3543, 0.5596], ["S", "4c", 0, 0.9251, 0.25]], "relaxed_in": "r²SCAN+rVV10", "starting_structure": "a calculated one from the Open Quantum Materials Database"}, "ground_state": {"method": "r²SCAN+rVV10", "program": "our DFT code", "energy_above_hull_meV_per_atom": 16, "magnetic_order": "none"}, "run_times": {"this_property": ["Our DFT code, r²SCAN+rVV10 single point with Bader charges (12 atoms, 144 k-points): 33 s on 4 vCPUs (AMD EPYC)."]}}